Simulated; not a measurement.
{"formula": "Sc3NiSi2", "space_group": "Pnma", "property": "optical response and colour of a metal", "method": {"name": "r²SCAN", "program": "dft", "known_error": "In our tests on 21 metals, its reflectance near 633 nm missed the measured one by 4 percentage points in the median, but by 19 to 28 in copper, TiN and AuAl₂, and in an earlier test by 38 in VN."}, "notes": ["The spectrum is that of independent particles, without local fields or spin–orbit coupling. The free electrons' damping isn't calculated, but taken as 0.1 eV. The transitions between bands are smeared by 0.1 eV, and their lifetimes, which would smooth peaks and dips, are left out.", "A reflectance is a flat surface's at normal incidence, and the colour is that of its mirror reflection in daylight. They and ε are means over polarisations. The film is free-standing and has that mean ε, and the sunlight is AM1.5G. The sphere is far smaller than the wavelength, and a value for a range is a mean over photon energy.", "The lowest plasmon is taken as the first energy at which ε₁ rises through zero with an ε₂ under 2, or under 5 if that zero is sharp. The strongest peak of energy loss can lie far higher. Over 8 eV ε₁ often grazes zero, so the plasmon can be many eV wide, and another zero could have counted. Its energy hasn't been tested against measurement."], "values": {"unscreened_plasma_energy_of_free_electrons_eV": 1.8, "least_unscreened_plasma_energy_over_polarisations_eV": 1.45, "polarisation_of_plasmon_and_onset": "along b", "lowest_plasmon_eV": 15.64, "interband_onset_eV": null, "reflectance_percent": {"450 nm": 44, "550 nm": 48, "633 nm": 51, "650 nm": 52}, "permittivity_at_633_nm": {"ε1": -0.35, "ε2": 15}, "interband_ε2": {"0.5 eV": 49, "0.75 eV": 36, "1 eV": 35, "1.25 eV": 28, "1.5 eV": 22, "2 eV": 15, "3 eV": 10, "5 eV": 9.4}, "plasmonic_quality_−ε1/ε2_at_633_nm": 0.02, "colour_CIELAB": {"L*": 75, "a*": 2, "b*": 4, "C*": 4}, "sunlight_absorbed_by_an_opaque_piece_percent": 47, "daylight_through_a_10_nm_film_percent": 31, "width_of_hyperbolic_range_eV": 0.0, "absorption_of_a_small_sphere_in_water_um2_per_um3": {"400 to 700 nm": 19, "700 to 1350 nm": 5.3}, "mean_interband_ε2_from_800_to_2500_nm": 33}, "structure": {"cell": {"a": 10.597, "b": 3.934, "c": 10.406}, "sites": [["Sc", "4c", 0.0563, 0.25, 0.1225], ["Sc", "4c", 0.2174, 0.25, 0.8032], ["Sc", "4c", 0.3798, 0.25, 0.0613], ["Ni", "4c", 0.1299, 0.25, 0.363], ["Si", "4c", 0.3049, 0.25, 0.4988], ["Si", "4c", 0.4799, 0.25, 0.812]], "relaxed_in": "r²SCAN", "starting_structure": "a calculated one from the Alexandria database"}, "ground_state": {"method": "r²SCAN", "program": "dft", "energy_above_hull_meV_per_atom": 28, "magnetic_order": "none"}, "notes_on_the_results": {"notes": ["The free electrons' plasma energy is 1.80 eV (1.5 along a, 2.3 along b and 1.4 along c). The plasmon is given for light polarised along b, where the crystal conducts best. That polarisation's ε₁ first rises through zero at 0.78 eV, but with an ε₂ of 22 that is too damped to count as a plasmon. The lowest zero that is sharp, or has little loss, is the plasmon at 15.64 eV.", "For light polarised along b, the ε₂ of the transitions between bands is already over 1 at 0.3 eV, the lowest energy that is looked at, so no onset is given. A clear window, in which it stays under 1 just above the plasmon, is looked for only where the plasmon lies under 5 eV.", "At 633 nm, by axis, ε is −3.7 + 16i along a, 4.7 + 17i along b and −2.0 + 13i along c. Depending on the polarisation, it reflects 55% along a, 48% along b and 50% along c, a contrast of 8 points by the unrounded values.", "The absorption of a small sphere of it in water has no strong, clear peak between 0.5 and 5 eV, but rises to 48 μm² per μm³ by 5 eV. The sphere's plasmon needs ε₁ near −3.5 and a small ε₂.", "From 1.11 eV to 2.38 eV, ε₁ is negative for one polarisation and positive for another, and that is the widest of several such stretches. But to count as hyperbolic it has to be larger in size than ε₂ in both, and no such range is 0.05 eV wide. Within that stretch it comes nearest at 1.52 eV, where ε is −1.6 + 27i along a, 10 + 16i along b and −8.9 + 22i along c."]}, "run_times": {"this_property": ["r²SCAN single point with independent-particle optics (24 atoms, 144 k-points, 72-point k-mesh for the optics, 327 bands, k·p interpolation between the k-points): 57 s on 16 vCPUs (AMD EPYC)."]}}